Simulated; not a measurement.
{"formula": "Ce2Hf2O7", "space_group": "Fd-3m", "property": "band gap", "method": {"name": "HSE06, without phonons or spin–orbit coupling", "program": "dft", "known_error": "We have no test on such magnets, and in our tests on 44 magnetic insulators of 3d metals HSE06 missed the measured gap by 0.7 eV on average."}, "notes": ["Spin–orbit coupling, which is left out, splits a partly filled f shell, and may change this gap markedly.", "The remaining notes are on the crystal's structure and ground state.", "r²SCAN+U can choose the wrong magnetic order, or give one to a crystal that really has none."], "caution": "The crystal's structure or ground state is in some doubt; see the notes after the results.", "structure": {"origin_choice": 2, "cell": {"a": 10.717}, "sites": [["Ce", "16c", 0, 0, 0], ["Hf", "16d", 0.5, 0.5, 0.5], ["O", "8a", 0.125, 0.125, 0.125], ["O", "48f", 0.4188, 0.125, 0.125]], "relaxed_in": "r²SCAN+U (U = 1 eV on Ce)", "starting_structure": "a calculated one from the Alexandria database"}, "values": {"band_gap_eV": 3.8, "gap_type": "direct", "valence_top_at": "Γ", "conduction_bottom_at": "Γ", "least_direct_gap_eV": 3.8, "band_gap_with_spin_orbit_eV": null, "sizes_of_the_largest_moments_within_atomic_spheres_μB": {"Ce": 0.93}}, "ground_state": {"method": "r²SCAN+U", "program": "dft", "energy_above_hull_meV_per_atom": 0, "band_gap_eV": 1.8, "band_gap_with_spin_orbit_eV": 1.77, "magnetic_order": "ferromagnetic", "kind_of_order_is_decided_in_this_method": false}, "notes_on_the_results": {"notes": ["Both edges belong to the majority spin.", "HSE06 with spin–orbit coupling isn't set up here for magnets. The change that the coupling makes in r²SCAN+U would leave a gap of 3.77 eV, but what it does to this partly filled shell there needn't hold in HSE06.", "The remaining notes are on the crystal's structure and ground state.", "The magnetic order is undecided, since the lowest states are too close to rank with confidence.", "The gap depends on the order: in r²SCAN+U and on the same k-points, another state, with opposed spins and no net moment, has a gap that is 0.12 eV wider."]}, "run_times": {"this_property": ["HSE06 single point with band energies, with its SCF unconverged, 2 runs (22 atoms, 3×3×3 k-mesh, bands at 4 k-points, spin-polarised): 1.8 to 4.0 min each on 16 vCPUs (Intel Xeon).", "PBEsol+U single point, 2 runs (22 atoms, 2×2×2 k-mesh, spin-polarised): 41 to 99 s each on 4 vCPUs (Intel Xeon).", "PBEsol+U search for the lowest filling of the orbitals (22 atoms, 2×2×2 k-mesh, spin-polarised, light settings): 2.2 min on 4 vCPUs (Intel Xeon).", "HSE06 single point with band energies (22 atoms, 3×3×3 k-mesh, bands at 4 k-points, spin-polarised): 2.5 min on 16 vCPUs (AMD EPYC).", "Together these used 2.5 vCPU-hours."]}}